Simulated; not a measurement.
{"formula": "TbMnSi", "space_group": "P4/nmm", "property": "altermagnetism and spin splitting", "method": {"name": "r²SCAN", "program": "our DFT code", "known_error": "Its classing of a given order agreed with a second analysis for all 137 antiferromagnets in our tests, so it is as sure as the calculated order and structure."}, "notes": ["These values belong to the calculated collinear order, which may well not be the real one, and another order would have others.", "In the calculated order, spins are opposed in all of the Mn–Mn pairs at 2.85 Å and in none at 4.03 Å. The real crystal's pattern can be another.", "The class leaves out the moments of the 4f electrons that are held in the core, and so holds only while those have no order of their own.", "The remaining notes are on the crystal's structure and ground state.", "Tb is calculated as trivalent, with its 4f electrons held in the core, so their moment and levels are left out. Its PAW file is pslibrary's, regenerated with an added f projector that was set by agreement with VASP.", "r²SCAN can give a metal moments that are too large, or that the real one lacks, and can choose the wrong order.", "r²SCAN's large moments on Mn made several metals' volumes over 5% too large in our tests."], "structure": {"origin_choice": 2, "cell": {"a": 4.027, "c": 7.17}, "sites": [["Tb", "2c", 0.25, 0.25, 0.3464], ["Mn", "2a", 0.75, 0.25, 0], ["Si", "2c", 0.25, 0.25, 0.7804]], "relaxed_in": "r²SCAN", "starting_structure": "a measured one from the Crystallography Open Database"}, "values": {"is_altermagnet_without_4f_moments": false, "largest_spin_moment_within_a_sphere_without_4f_moments_μB": 3.6}, "ground_state": {"method": "r²SCAN", "program": "our DFT code", "energy_above_hull_meV_per_atom": 0, "magnetic_order_without_4f_moments": "antiferromagnetic"}, "notes_on_the_results": {"notes": ["It isn't an altermagnet, since an inversion takes one spin's atoms to the other's, which makes the two spins' bands the same at every k-point. None of the orders that were searched is one."]}}